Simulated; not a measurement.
{"material": "amorphous SiO₂/largely crystalline HfO₂ with an oxide layer of 75% Lu and 25% Zr", "family": "dipole layers between amorphous silica and largely crystalline hafnia", "design": {"dopant": "Lu", "codopant": "Zr", "share": 25}, "added_cations_1e14_per_cm2": {"Lu": 5.44, "Zr": 1.81}, "method": "Learned potentials made this structure. NEP89 quenched the two films, and PET-MAD relaxed them, and then, with every mass set to 25 u, melted the middle of the stack at 5000 K, held it at 3200 K for 4.5 ps, cooled it to 1400 K in 9 ps and then to 100 K, and relaxed it. r²SCAN at 500 eV (PAW, Γ point, dipole correction) then relaxed it for up to 12 steps, towards 0.12 eV/Å. Atoms tagged 0 stayed where the potentials put them, and those tagged 2 moved as one body. The undoped stacks' and crystalline oxides' values were calculated beforehand in the DFT code, with the same PAW files. A threshold shift is the vacuum step of a blank, which is the same stack with a layer of HfO₂, less this stack's.", "check_against_measurements": "This method missed its check: for six elements, differences between mean shifts were 0.32 V off, where 0.25 was allowed and predicting no change gives 0.44. That supports a large change's direction, and not its size. The other quantities are unchecked. No measured shift was compared for Lu. No measured shift was compared for Zr.", "limits": "There is no silicon channel, gate metal or fixed charge, and the layer was put at the interface by hand. The potentials have no explicit long-range electrostatics. PET-MAD's energies favour large dipoles more than r²SCAN's do, so it probably exaggerates differences between layers. The slab's free faces can set its gap. The melt's height is fixed by an assumed volume for each oxide, which the added thickness mostly repeats.", "note": "This is one small glass. Its step scatters from glass to glass by 0.6 to 1.2 V, depending on the layer, so only the mean of many is a prediction. A state's shares are as the DFT code divides it among the atoms, and another division would give other shares.", "zero_of_the_shifts": "The blank only adds HfO₂ to HfO₂, which should shift nothing, yet its vacuum step lies 0.26 ± 0.05 V from that of the stack with no layer, for an unknown cause. So the zero of these shifts is unsure by about that much, and those from the blank were mostly more negative than the measured ones. This layer's mean shift is negative from the blank and positive from the stack with no layer, so the calculation doesn't show which way it moves a threshold.", "threshold_shift_of_all_cells_V": {"mean": -0.255, "standard_error": 0.071, "cells": 127, "mean_from_the_stack_with_no_layer": 0.009}, "r2SCAN": {"vacuum_step_hafnia_less_silica_eV": -2.333, "slab_gap_eV": 3.557, "highest_filled_state_shares": {"O": 0.91, "Si": 0.03, "Hf": 0.0, "Zr": 0.0, "Lu": 0.06}, "lowest_empty_state_shares": {"O": 0.41, "Si": 0.0, "Hf": 0.59, "Zr": 0.0, "Lu": 0.0}, "threshold_shift_V": 1.565, "largest_force_left_eV_per_angstrom": 0.191, "dopants": {"Lu": {"effective_coordination_number": 5.02, "oxygen_bond_angstrom": 2.21, "share_of_its_oxygens_on_Si": 0.54, "share_of_its_oxygens_on_Hf": 0.46}, "Zr": {"effective_coordination_number": 4.43, "oxygen_bond_angstrom": 2.035, "share_of_its_oxygens_on_Si": 0.22, "share_of_its_oxygens_on_Hf": 0.67}}, "Si_O_Si_bridges": 38, "oxygens_on_one_Si": 20, "O_O_bonds": 0}, "structure_from_the_learned_potentials": {"cell_angstrom": [10.5, 10.5, 29.0], "elements": "O Si Si O O Si Si O O Si O O O O O O Si Si O O O O O Si O O O O O Si O O Si Si Si O O O O O Si O Si O O Si O Si O O O O O O Si Si Si O Si O Si O O O O O Si Si Si O O O O O Hf O O O O O Hf O Hf O Hf O O O O Hf O O O O O Hf O Hf Hf O Hf O O Hf Hf O O O O Hf O O Hf O O Hf Hf O Hf Hf O Hf Hf O O O Hf O O O O Hf O Hf O O Hf Hf O O O O O O O Zr Lu O Lu O O O O O Lu Lu Lu Lu O O O O Zr O O", "tags": "100010010110110111110011000011111010011100101100100110011100101100100111222212212121221211222221122221211212112212211212111111212112211222111111111111111111111111111", "positions_angstrom": [[2.016, 4.16, 10.104], [0.858, 0.258, 6.483], [0.683, 7.931, 6.135], [0.767, 7.976, 7.765], [5.659, 1.175, 14.002], [5.648, 7.048, 6.39], [1.409, 3.101, 6.548], [8.787, 4.843, 15.177], [6.904, 7.275, 5.337], [5.432, 3.288, 9.436], [1.149, 2.361, 15.481], [8.52, 2.298, 8.01], [5.719, 0.522, 11.439], [5.625, 1.71, 9.054], [2.857, 6.079, 7.855], [0.685, 9.507, 14.722], [4.672, 6.292, 11.629], [7.585, 3.87, 14.733], [7.962, 8.199, 11.183], [2.123, 9.23, 9.995], [10.346, 3.455, 6.29], [1.143, 9.414, 5.601], [5.162, 3.381, 10.98], [0.388, 1.536, 16.599], [4.306, 6.373, 5.734], [8.108, 4.556, 6.789], [7.948, 8.412, 7.422], [8.141, 2.042, 5.537], [7.827, 2.314, 15.175], [8.872, 2.251, 9.617], [8.533, 3.342, 10.766], [3.61, 6.086, 10.414], [7.183, 0.902, 14.482], [8.178, 8.204, 5.801], [6.338, 0.614, 9.999], [1.36, 10.481, 8.006], [1.685, 6.778, 5.607], [2.282, 1.42, 10.507], [6.265, 9.614, 9.368], [0.735, 10.09, 12.039], [8.206, 0.493, 6.091], [6.148, 6.028, 7.538], [8.684, 4.221, 12.096], [6.993, 0.261, 7.186], [4.631, 9.203, 17.49], [2.086, 10.399, 11.158], [1.627, 2.932, 8.135], [8.802, 3.104, 6.614], [10.031, 9.398, 9.629], [5.395, 8.51, 7.119], [6.852, 3.969, 9.04], [10.046, 4.154, 12.93], [4.658, 5.222, 12.883], [9.749, 0.4, 6.605], [2.838, 5.842, 6.261], [1.505, 2.632, 9.712], [7.68, 6.706, 10.696], [7.941, 0.036, 13.379], [6.639, 9.308, 7.854], [1.596, 1.596, 5.915], [2.41, 3.214, 14.904], [2.412, 4.269, 5.975], [4.281, 5.918, 16.685], [8.009, 0.931, 10.148], [9.667, 7.594, 5.612], [8.064, 9.692, 5.096], [3.118, 5.103, 9.227], [0.899, 9.18, 8.856], [7.376, 5.182, 8.106], [8.138, 6.162, 9.19], [2.978, 2.718, 13.518], [4.229, 4.044, 8.653], [4.59, 6.565, 22.093], [4.26, 8.314, 23.904], [3.111, 10.065, 23.478], [7.068, 4.815, 23.857], [8.315, 2.001, 19.547], [9.513, 8.318, 23.901], [7.111, 10.068, 21.898], [4.49, 3.469, 18.955], [0.447, 1.315, 22.371], [9.608, 0.66, 16.04], [5.704, 4.814, 22.379], [0.877, 8.354, 17.884], [3.114, 3.065, 23.475], [1.816, 4.82, 23.854], [9.478, 10.344, 18.5], [7.117, 6.559, 21.896], [0.14, 4.748, 20.31], [8.116, 1.282, 17.398], [4.587, 3.065, 22.084], [4.586, 10.068, 22.093], [9.838, 6.569, 22.088], [1.815, 1.315, 23.844], [9.512, 4.82, 23.904], [1.377, 9.975, 19.296], [0.519, 8.44, 20.338], [8.367, 6.565, 23.481], [5.702, 1.317, 22.382], [9.51, 1.311, 23.899], [8.365, 3.066, 23.486], [8.47, 5.776, 11.774], [1.862, 3.069, 21.891], [10.273, 2.953, 19.502], [0.383, 6.629, 19.429], [7.117, 3.066, 21.899], [3.115, 0.768, 19.534], [9.838, 3.069, 22.095], [0.536, 1.284, 20.29], [0.244, 5.6, 14.206], [9.831, 10.065, 22.083], [7.071, 8.315, 23.849], [6.396, 8.84, 16.626], [1.862, 10.062, 21.89], [1.866, 6.565, 21.891], [4.927, 4.096, 16.996], [7.152, 6.762, 19.67], [4.256, 1.32, 23.903], [8.22, 10.032, 19.985], [3.114, 6.564, 23.479], [6.715, 2.904, 17.676], [6.487, 2.962, 19.692], [2.976, 2.654, 19.957], [1.906, 4.773, 14.834], [9.017, 6.03, 18.667], [8.399, 8.474, 16.457], [0.452, 4.819, 22.376], [5.774, 8.323, 20.223], [1.818, 8.317, 23.848], [5.582, 1.278, 20.298], [6.652, 7.04, 17.735], [8.365, 10.064, 23.48], [7.068, 1.319, 23.858], [4.711, 9.867, 19.377], [6.349, 4.908, 20.161], [4.258, 4.811, 23.898], [0.451, 8.319, 22.373], [5.7, 8.316, 22.379], [0.906, 6.999, 13.019], [8.475, 8.166, 20.082], [1.621, 3.143, 18.757], [6.862, 10.282, 18.513], [3.018, 8.791, 19.328], [10.352, 6.925, 15.73], [6.186, 4.45, 15.346], [1.864, 8.648, 13.494], [4.496, 6.589, 14.581], [1.942, 6.068, 18.542], [2.93, 7.546, 17.419], [6.092, 6.393, 10.865], [6.99, 0.218, 15.992], [5.813, 8.285, 14.829], [1.268, 0.418, 17.376], [7.412, 3.754, 13.105], [9.15, 9.854, 11.455], [4.934, 2.983, 12.917], [8.538, 6.361, 16.669], [5.276, 9.653, 12.906], [9.892, 2.547, 17.517], [2.904, 7.878, 15.095], [10.459, 2.124, 9.878], [3.181, 10.029, 12.354], [10.285, 9.136, 16.4], [4.367, 7.653, 12.512], [3.615, 3.123, 16.027]]}, "structure_after_r2SCAN": {"cell_angstrom": [10.5, 10.5, 29.0], "elements": "O Si Si O O Si Si O O Si O O O O O O Si Si O O O O O Si O O O O O Si O O Si Si Si O O O O O Si O Si O O Si O Si O O O O O O Si Si Si O Si O Si O O O O O Si Si Si O O O O O Hf O O O O O Hf O Hf O Hf O O O O Hf O O O O O Hf O Hf Hf O Hf O O Hf Hf O O O O Hf O O Hf O O Hf Hf O Hf Hf O Hf Hf O O O Hf O O O O Hf O Hf O O Hf Hf O O O O O O O Zr Lu O Lu O O O O O Lu Lu Lu Lu O O O O Zr O O", "tags": "100010010110110111110011000011111010011100101100100110011100101100100111222212212121221211222221122221211212112212211212111111212112211222111111111111111111111111111", "positions_angstrom": [[2.082, 4.094, 10.099], [0.858, 0.258, 6.483], [0.683, 7.931, 6.135], [0.767, 7.976, 7.765], [5.703, 0.861, 13.934], [5.648, 7.048, 6.39], [1.409, 3.101, 6.548], [9.224, 4.56, 15.023], [6.904, 7.275, 5.337], [5.419, 3.282, 9.323], [1.461, 2.231, 15.431], [8.52, 2.298, 8.01], [5.756, 0.657, 11.403], [5.662, 1.71, 8.96], [2.857, 6.079, 7.855], [1.081, 9.371, 14.668], [4.749, 6.042, 11.611], [7.914, 3.77, 14.528], [7.733, 8.267, 11.257], [2.143, 9.165, 9.943], [10.346, 3.455, 6.29], [1.143, 9.414, 5.601], [5.089, 3.398, 10.849], [0.628, 1.347, 16.437], [4.306, 6.373, 5.734], [8.108, 4.556, 6.789], [7.948, 8.412, 7.422], [8.141, 2.042, 5.537], [7.912, 2.178, 14.871], [8.977, 2.27, 9.582], [8.767, 3.554, 10.535], [3.714, 5.984, 10.369], [7.238, 0.741, 14.372], [8.178, 8.204, 5.801], [6.402, 0.689, 9.954], [1.36, 10.481, 8.006], [1.685, 6.778, 5.607], [2.402, 1.35, 10.452], [6.313, 9.659, 9.383], [0.871, 10.063, 12.01], [8.206, 0.493, 6.091], [6.148, 6.028, 7.538], [8.95, 4.358, 11.909], [6.993, 0.261, 7.186], [4.874, 9.044, 17.34], [2.213, 10.324, 11.113], [1.627, 2.932, 8.135], [8.802, 3.104, 6.614], [10.01, 9.345, 9.612], [5.395, 8.51, 7.119], [6.852, 3.969, 9.04], [10.356, 4.216, 12.647], [4.74, 4.966, 12.858], [9.749, 0.4, 6.605], [2.838, 5.842, 6.261], [1.576, 2.564, 9.705], [7.701, 6.732, 10.694], [7.95, -0.163, 13.249], [6.639, 9.308, 7.854], [1.596, 1.596, 5.915], [2.653, 3.047, 14.697], [2.412, 4.269, 5.975], [4.546, 5.674, 16.594], [8.057, 1.021, 10.191], [9.667, 7.594, 5.612], [8.064, 9.692, 5.096], [3.141, 5.047, 9.179], [0.899, 9.18, 8.856], [7.376, 5.182, 8.106], [8.122, 6.211, 9.175], [2.992, 2.441, 13.279], [4.221, 4.003, 8.508], [4.742, 6.359, 21.895], [4.412, 8.108, 23.706], [3.263, 9.859, 23.28], [7.22, 4.609, 23.66], [8.558, 1.783, 19.402], [9.665, 8.111, 23.703], [7.263, 9.862, 21.7], [4.76, 3.251, 18.665], [0.599, 1.109, 22.173], [9.84, 0.513, 15.835], [5.856, 4.608, 22.181], [1.138, 8.156, 17.701], [3.266, 2.858, 23.277], [1.968, 4.614, 23.656], [9.688, 10.044, 18.208], [7.269, 6.353, 21.698], [0.279, 4.571, 20.112], [8.372, 1.046, 17.278], [4.739, 2.859, 21.887], [4.738, 9.861, 21.895], [9.99, 6.362, 21.89], [1.967, 1.109, 23.646], [9.664, 4.614, 23.706], [1.624, 9.763, 19.096], [0.639, 8.277, 20.131], [8.519, 6.359, 23.283], [5.854, 1.111, 22.185], [9.662, 1.105, 23.701], [8.518, 2.86, 23.288], [8.708, 5.94, 11.7], [2.014, 2.863, 21.694], [10.539, 2.74, 19.345], [0.565, 6.445, 19.206], [7.269, 2.859, 21.702], [3.319, 0.553, 19.396], [9.99, 2.863, 21.898], [0.563, 0.948, 20.102], [0.559, 5.494, 14.049], [9.984, 9.859, 21.885], [7.223, 8.108, 23.652], [6.622, 8.671, 16.434], [2.014, 9.856, 21.693], [2.018, 6.358, 21.693], [5.266, 3.888, 16.759], [7.326, 6.597, 19.468], [4.408, 1.113, 23.706], [8.673, 9.877, 19.864], [3.266, 6.358, 23.281], [7.035, 2.716, 17.485], [6.746, 2.772, 19.488], [3.373, 2.432, 19.815], [2.191, 4.61, 14.677], [9.194, 5.915, 18.442], [8.593, 8.288, 16.204], [0.605, 4.613, 22.179], [5.891, 8.057, 20.044], [1.971, 8.111, 23.65], [5.678, 1.184, 20.111], [6.849, 6.901, 17.545], [8.517, 9.858, 23.282], [7.22, 1.113, 23.661], [4.962, 9.675, 19.218], [6.546, 4.71, 19.953], [4.41, 4.605, 23.7], [0.603, 8.112, 22.175], [5.852, 8.11, 22.181], [1.216, 6.93, 12.9], [8.589, 8.002, 20.005], [1.906, 2.873, 18.734], [7.132, 10.126, 18.478], [3.255, 8.585, 19.184], [10.538, 6.782, 15.559], [6.682, 4.529, 15.309], [2.253, 8.496, 13.42], [4.772, 6.363, 14.5], [2.128, 5.845, 18.373], [3.192, 7.317, 17.291], [6.206, 6.182, 10.931], [7.187, 0.083, 15.889], [6.076, 8.105, 14.646], [1.494, 0.252, 17.249], [7.726, 3.816, 12.914], [9.284, 9.838, 11.454], [4.94, 2.559, 12.67], [8.68, 6.145, 16.422], [5.734, 9.353, 12.598], [10.144, 2.334, 17.391], [3.169, 7.62, 15.049], [10.54, 1.989, 9.886], [3.398, 9.869, 12.183], [10.511, 8.918, 16.213], [4.49, 7.443, 12.484], [4.041, 2.978, 15.606]]}, "run_times": ["melt and quench of 2 cells with the learned potential PET-MAD, 64 runs (165 atoms): 2,137 to 4,841 s each on 4 vCPUs (AMD EPYC, Intel Xeon).", "r²SCAN relaxation, 127 runs (165 atoms): 140 to 736 s each on 16 vCPUs (AMD EPYC, Intel Xeon).", "HSE06 single point, 4 runs (165 atoms): 404 to 910 s each on 16 vCPUs (AMD EPYC, Intel Xeon)."]}